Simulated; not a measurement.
{"pair": "Nb–Bi", "atomic_numbers": [41, 83], "series": ["Short-range repulsion between Nb and another atom", "Short-range repulsion between Bi and another atom"], "about": "The energy of two neutral atoms as they're pushed together, over that of the separate atoms in the same method. It sets how an ion scatters and slows in plasma etching, sputtering and implantation. Each value is that of the lowest electronic state found with the nuclei at rest. A real collision can be too fast to stay in that state, and can eject electrons, and in a solid the neighbours change the last few eV.", "method": "All-electron calculations in PySCF, spin-unrestricted, with scalar relativity (spin-free X2C), Gaussian nuclei, density fitting and no spin–orbit coupling. The basis is Dyall's uncontracted all-electron triple-zeta one, to which we added even-tempered diffuse functions, and d and f functions in its gaps. It has no counterpoise correction. Of the functionals, r²SCAN is the main one, and only ωB97M-V has a term for dispersion.", "search": "At each distance r²SCAN searched the spins and the numbers of filled σ, π, δ and φ orbitals, in the like double-zeta basis, with real orbitals and the symmetry C2v. It moved one electron at a time, tried the neighbouring distances' configurations and orbitals, and tried opposite spins on the two atoms. The other methods ranked up to twelve of its configurations within 2 eV of its lowest, in that basis. Its own lowest few and each of theirs were then run in the triple-zeta basis, where each method gives its lowest. They all start from r²SCAN's orbitals, so they can miss a state that it puts higher or lacks, as where Hartree–Fock would part the two spins further, or slide into another of the same symmetry. No solution's stability was tested, so one may be a saddle point, and too high. For each free atom, up to eight within 2 eV were run in every method. A d-block atom was also run from every high-spin filling of its s and d orbitals, and of their hybrids. Under about 100 eV, Hartree–Fock then made a like search of its own for the pair, and gives the lower of its two results. MP2 and CCSD(T) weren't run on that search's states.", "correlated_methods": "CCSD(T) is unrestricted MP2 in the triple-zeta basis, plus the difference between CCSD(T) and MP2 in the double-zeta one, without its highest empty orbitals. For the pair it's the lowest over the configurations that are lowest in r²SCAN, ωB97M-V or MP2. A run with an amplitude over 0.6 has broken down, and isn't counted, for the pair or for an atom. CCSD(T) also needs the same Hartree–Fock determinant in both bases. So under 100 eV it isn't given where a jump in the difference between their MP2 correlation energies suggests otherwise, as at about 0.2% of points. MP2 and CCSD(T) correlate the outer 34 of the 124 electrons, and are given only at distances where a gap still lies between those and the rest. In MP2 tests of four heavy pairs that freeze shallow shells, that raised the repulsion by up to 4% at 20 to 110 eV, and by up to 16% at a few eV.", "formulas": "ZBL, Kr–C and Molière aren't calculations of this pair. They're the general screened Coulomb formulas that simulators of sputtering and implantation use, with the last two on Firsov's screening length, as in SDTrimSP's manual (Mutzke et al., report IPP 2019-02).", "numerical_checks": "A sample of 89 pairs was searched again, about twice as widely. Atoms with open d shells are the hardest to search, and there is one such atom in 39 of those pairs, and two in 14. Of the sample's 1845 distances, the second search was over 0.05 eV lower at 5 (at worst by 0.08 eV, for Mg–La at 2.2 Å, or 4% of its energy of 2.11 eV), and the first at 4 (at worst by 0.12 eV, for Br–Zr at 2 Å, or 7.1% of its energy of -1.67 eV). At 24 test geometries of 12 pairs, a much finer grid, exact integrals on the same density, and dropping fewer nearly dependent functions each moved r²SCAN's repulsion by at most 0.004 eV, and at most 0.7%.", "lab_check": "This sort of pair hasn't been checked against measurements, which we have only for pairs of noble gases. Pairs of noble gases missed our check against 26 curves of 14 pairs, which were fitted to the scattering of fast beams between 1954 and 1974, and mostly come from one review (Leonas, Sov. Phys. Usp. 15, 266 (1973)). At the middles of those curves, from 0.4 to 78 eV, r²SCAN's closest approach is off by a mean 5.4% (the mark was 5%, the signed mean is +3.7% and the worst 13%), CCSD(T)'s by 5.4% and the ZBL formula's by 9.7%. In its changes between pairs, of a mean 0.61 Å, r²SCAN is off by 21% (the mark was a third), with the right sign in 219 of the 222 over 0.1 Å.", "doubts": ["All the methods lack spin–orbit coupling, which is strong in Bi. In rough tests of six pairs with W, Pt, Pb or Bi (smeared r²SCAN without spin, in the double-zeta basis), it raised the repulsion by 8 to 48% at 2 to 5 eV, and moved it by up to 5% near 35 eV, and by at most 0.6% over 200 eV. So the last few eV are probably too low, and the free atom's spin needn't be the real one's.", "Some of these results are doubtful; see the notes after them."], "free_atoms_in_r²SCAN": {"Nb": {"spin": 5, "highest_filled_level_eV": -3.62}, "Bi": {"spin": 3, "highest_filled_level_eV": -5.56}}, "energies_eV": [{"distance_Å": 0.4, "r²SCAN": 7794.2, "LDA": 7769.9, "PBE0": 7788.2, "ωB97M-V": 7793.1, "Hartree–Fock": 7812.1, "ZBL": 8367.5, "Kr–C": 7318.4, "Molière": 8830.5}, {"distance_Å": 0.45, "r²SCAN": 5455.3, "LDA": 5436.4, "PBE0": 5450.8, "ωB97M-V": 5454.6, "Hartree–Fock": 5468.3, "ZBL": 5902.7, "Kr–C": 5099.3, "Molière": 6394.3}, {"distance_Å": 0.5, "r²SCAN": 3919.4, "LDA": 3903.9, "PBE0": 3916.0, "ωB97M-V": 3918.9, "Hartree–Fock": 3930.6, "MP2": 3920.5, "CCSD(T)": 3922.2, "ZBL": 4259.6, "Kr–C": 3633.6, "Molière": 4700.4}, {"distance_Å": 0.6, "r²SCAN": 2174.8, "LDA": 2162.3, "PBE0": 2172.0, "ωB97M-V": 2173.9, "Hartree–Fock": 2184.8, "MP2": 2174.7, "CCSD(T)": 2176.6, "ZBL": 2338.3, "Kr–C": 1945.5, "Molière": 2622.8}, {"distance_Å": 0.7, "r²SCAN": 1276.1, "LDA": 1265.8, "PBE0": 1273.9, "ωB97M-V": 1275.4, "Hartree–Fock": 1285.7, "MP2": 1276.5, "CCSD(T)": 1278.2, "ZBL": 1353.2, "Kr–C": 1098.5, "Molière": 1508.2}, {"distance_Å": 0.8, "r²SCAN": 764.2, "LDA": 756.0, "PBE0": 762.4, "ωB97M-V": 763.6, "Hartree–Fock": 772.2, "MP2": 764.1, "CCSD(T)": 765.6, "ZBL": 814.7, "Kr–C": 644.1, "Molière": 885.9}, {"distance_Å": 0.9, "r²SCAN": 471.0, "LDA": 464.4, "PBE0": 469.6, "ωB97M-V": 470.3, "Hartree–Fock": 477.7, "MP2": 470.4, "CCSD(T)": 471.8, "ZBL": 506.2, "Kr–C": 388.0, "Molière": 528.7}, {"distance_Å": 1.0, "r²SCAN": 301.0, "LDA": 295.4, "PBE0": 299.7, "ωB97M-V": 300.2, "Hartree–Fock": 307.0, "MP2": 300.0, "CCSD(T)": 301.3, "ZBL": 323.0, "Kr–C": 238.4, "Molière": 319.5}, {"distance_Å": 1.1, "r²SCAN": 198.4, "LDA": 193.4, "PBE0": 197.3, "ωB97M-V": 197.5, "Hartree–Fock": 204.2, "MP2": 197.1, "CCSD(T)": 198.5, "ZBL": 210.9, "Kr–C": 148.7, "Molière": 195.0}, {"distance_Å": 1.2, "r²SCAN": 133.6, "LDA": 129.0, "PBE0": 132.6, "ωB97M-V": 132.7, "Hartree–Fock": 139.3, "MP2": 132.1, "CCSD(T)": 133.5, "ZBL": 140.7, "Kr–C": 93.76, "Molière": 120.0}, {"distance_Å": 1.3, "r²SCAN": 90.82, "LDA": 86.77, "PBE0": 90.17, "ωB97M-V": 90.17, "Hartree–Fock": 96.12, "MP2": 89.42, "CCSD(T)": 90.81, "ZBL": 95.63, "Kr–C": 59.65, "Molière": 74.4}, {"distance_Å": 1.4, "r²SCAN": 61.72, "LDA": 58.17, "PBE0": 61.21, "ωB97M-V": 61.42, "Hartree–Fock": 66.68, "MP2": 60.5, "CCSD(T)": 61.63, "ZBL": 66.14, "Kr–C": 38.22, "Molière": 46.39}, {"distance_Å": 1.5, "r²SCAN": 41.62, "LDA": 38.55, "PBE0": 41.35, "ωB97M-V": 41.47, "Hartree–Fock": 46.05, "MP2": 40.68, "CCSD(T)": 41.47, "ZBL": 46.46, "Kr–C": 24.63, "Molière": 29.07}, {"distance_Å": 1.6, "r²SCAN": 27.35, "LDA": 24.8, "PBE0": 27.15, "ωB97M-V": 27.47, "Hartree–Fock": 31.54, "MP2": 26.56, "CCSD(T)": 27.36, "ZBL": 33.09, "Kr–C": 15.96, "Molière": 18.3}, {"distance_Å": 1.8, "r²SCAN": 10.96, "LDA": 8.841, "PBE0": 10.86, "ωB97M-V": 11.1, "Hartree–Fock": 14.73, "MP2": 10.32, "CCSD(T)": 10.86, "ZBL": 17.41, "Kr–C": 6.774, "Molière": 7.334}, {"distance_Å": 2.0, "r²SCAN": 3.322, "LDA": 1.219, "PBE0": 3.226, "ωB97M-V": 3.358, "Hartree–Fock": 6.766, "MP2": 2.385, "CCSD(T)": 2.991, "ZBL": 9.514, "Kr–C": 2.913, "Molière": 2.976}, {"distance_Å": 2.2, "r²SCAN": -0.403, "LDA": -2.292, "PBE0": -0.433, "ωB97M-V": -0.255, "Hartree–Fock": 2.848, "MP2": -1.172, "CCSD(T)": -0.692, "ZBL": 5.353, "Kr–C": 1.266, "Molière": 1.22}, {"distance_Å": 2.4, "r²SCAN": -1.797, "LDA": -3.489, "PBE0": -1.783, "ωB97M-V": -1.593, "Hartree–Fock": 0.861, "MP2": -2.406, "CCSD(T)": -2.01, "ZBL": 3.078, "Kr–C": 0.555, "Molière": 0.504}], "closest_approach": {"about": "The turning point of a head-on collision with that energy in the centre-of-mass frame, by interpolating each method's energies.", "values": [{"energy_eV": 1, "distance_Å": {"r²SCAN": 2.102, "LDA": 2.009, "PBE0": 2.099, "ωB97M-V": 2.108, "Hartree–Fock": 2.378, "MP2": 2.058, "CCSD(T)": 2.085, "ZBL": 2.824, "Kr–C": 2.257, "Molière": 2.245}, "formulas'_errors_in_%_of_r²SCAN's_distance": {"ZBL": 34.3, "Kr–C": 7.4, "Molière": 6.8}, "of_the_methods_but_Hartree–Fock": {"spread_in_%_of_r²SCAN's_distance": 4.7, "against_ZBL": "all stop the atoms closer together"}}, {"energy_eV": 3, "distance_Å": {"r²SCAN": 2.012, "LDA": 1.937, "PBE0": 2.009, "ωB97M-V": 2.014, "Hartree–Fock": 2.189, "MP2": 1.977, "CCSD(T)": 2.0, "ZBL": 2.409, "Kr–C": 1.993, "Molière": 1.998}, "formulas'_errors_in_%_of_r²SCAN's_distance": {"ZBL": 19.7, "Kr–C": -1.0, "Molière": -0.7}, "of_the_methods_but_Hartree–Fock": {"spread_in_%_of_r²SCAN's_distance": 3.8, "against_ZBL": "all stop the atoms closer together"}}, {"energy_eV": 10, "distance_Å": {"r²SCAN": 1.818, "LDA": 1.779, "PBE0": 1.816, "ωB97M-V": 1.821, "Hartree–Fock": 1.901, "MP2": 1.806, "CCSD(T)": 1.816, "ZBL": 1.983, "Kr–C": 1.709, "Molière": 1.732}, "formulas'_errors_in_%_of_r²SCAN's_distance": {"ZBL": 9.1, "Kr–C": -6.0, "Molière": -4.8}, "of_the_methods_but_Hartree–Fock": {"spread_in_%_of_r²SCAN's_distance": 2.3, "against_ZBL": "all stop the atoms closer together"}}, {"energy_eV": 30, "distance_Å": {"r²SCAN": 1.578, "LDA": 1.558, "PBE0": 1.577, "ωB97M-V": 1.579, "Hartree–Fock": 1.613, "MP2": 1.572, "CCSD(T)": 1.578, "ZBL": 1.63, "Kr–C": 1.455, "Molière": 1.493}, "formulas'_errors_in_%_of_r²SCAN's_distance": {"ZBL": 3.2, "Kr–C": -7.8, "Molière": -5.4}, "of_the_methods_but_Hartree–Fock": {"spread_in_%_of_r²SCAN's_distance": 1.4, "against_ZBL": "all stop the atoms closer together"}}, {"energy_eV": 100, "distance_Å": {"r²SCAN": 1.275, "LDA": 1.264, "PBE0": 1.273, "ωB97M-V": 1.273, "Hartree–Fock": 1.289, "MP2": 1.271, "CCSD(T)": 1.275, "ZBL": 1.288, "Kr–C": 1.186, "Molière": 1.238}, "formulas'_errors_in_%_of_r²SCAN's_distance": {"ZBL": 1.0, "Kr–C": -7.0, "Molière": -2.9}, "of_the_methods_but_Hartree–Fock": {"spread_in_%_of_r²SCAN's_distance": 0.9, "against_ZBL": "all stop the atoms closer together"}}, {"energy_eV": 300, "distance_Å": {"r²SCAN": 1.001, "LDA": 0.996, "PBE0": 1.0, "ωB97M-V": 1.0, "Hartree–Fock": 1.005, "MP2": 1.0, "CCSD(T)": 1.001, "ZBL": 1.017, "Kr–C": 0.952, "Molière": 1.013}, "formulas'_errors_in_%_of_r²SCAN's_distance": {"ZBL": 1.6, "Kr–C": -4.8, "Molière": 1.2}, "of_the_methods_but_Hartree–Fock": {"spread_in_%_of_r²SCAN's_distance": 0.5, "against_ZBL": "all stop the atoms closer together"}}, {"energy_eV": 1000, "distance_Å": {"r²SCAN": 0.747, "LDA": 0.745, "PBE0": 0.747, "ωB97M-V": 0.747, "Hartree–Fock": 0.749, "MP2": 0.747, "CCSD(T)": 0.747, "ZBL": 0.759, "Kr–C": 0.717, "Molière": 0.777}, "formulas'_errors_in_%_of_r²SCAN's_distance": {"ZBL": 1.6, "Kr–C": -4.0, "Molière": 4.0}, "of_the_methods_but_Hartree–Fock": {"spread_in_%_of_r²SCAN's_distance": 0.3, "against_ZBL": "all stop the atoms closer together"}}, {"energy_eV": 3000, "distance_Å": {"r²SCAN": 0.544, "LDA": 0.543, "PBE0": 0.544, "ωB97M-V": 0.544, "Hartree–Fock": 0.544, "MP2": 0.544, "CCSD(T)": 0.544, "ZBL": 0.557, "Kr–C": 0.53, "Molière": 0.576}, "formulas'_errors_in_%_of_r²SCAN's_distance": {"ZBL": 2.5, "Kr–C": -2.6, "Molière": 6.0}, "of_the_methods_but_Hartree–Fock": {"spread_in_%_of_r²SCAN's_distance": 0.2, "against_ZBL": "all stop the atoms closer together"}}]}, "momentum_transfer_cross_section": {"about": "The classical scattering integral of 1 − cos θ over the impact area, at that energy in the centre-of-mass frame, by our own quadrature. A calculated curve counts only where it's positive, so the pair's attraction is left out. The nuclear stopping is the energy that the moving atom loses to one at rest, integrated over the impact area, and so is that area times half its loss in a head-on collision. It's for the elements' mean masses, and leaves out electronic stopping.", "values": [{"energy_eV": 100, "area_Å²": {"r²SCAN": 5.91, "LDA": 5.8, "PBE0": 5.89, "ωB97M-V": 5.9, "MP2": 5.88, "CCSD(T)": 5.91, "ZBL": 5.99, "Kr–C": 4.99, "Molière": 5.37}, "formulas'_errors_in_%_of_r²SCAN's_area": {"ZBL": 1.3, "Kr–C": -15.5, "Molière": -9.1}, "nuclear_stopping": {"Nb on Bi": {"energy_in_the_laboratory_eV": 144, "eV_Å²": {"r²SCAN": 364.0, "ZBL": 368.0}}, "Bi on Nb": {"energy_in_the_laboratory_eV": 325, "eV_Å²": {"r²SCAN": 818.0, "ZBL": 829.0}}}}, {"energy_eV": 300, "area_Å²": {"r²SCAN": 3.73, "LDA": 3.7, "PBE0": 3.72, "ωB97M-V": 3.73, "MP2": 3.72, "CCSD(T)": 3.74, "ZBL": 3.8, "Kr–C": 3.3, "Molière": 3.68}, "formulas'_errors_in_%_of_r²SCAN's_area": {"ZBL": 1.6, "Kr–C": -11.6, "Molière": -1.5}, "nuclear_stopping": {"Nb on Bi": {"energy_in_the_laboratory_eV": 433, "eV_Å²": {"r²SCAN": 690.0, "ZBL": 701.0}}, "Bi on Nb": {"energy_in_the_laboratory_eV": 975, "eV_Å²": {"r²SCAN": 1550.0, "ZBL": 1580.0}}}}, {"energy_eV": 1000, "area_Å²": {"r²SCAN": 2.11, "LDA": 2.1, "PBE0": 2.11, "ωB97M-V": 2.11, "MP2": 2.11, "CCSD(T)": 2.11, "ZBL": 2.17, "Kr–C": 1.94, "Molière": 2.25}, "formulas'_errors_in_%_of_r²SCAN's_area": {"ZBL": 3.1, "Kr–C": -8.2, "Molière": 6.5}, "nuclear_stopping": {"Nb on Bi": {"energy_in_the_laboratory_eV": 1445, "eV_Å²": {"r²SCAN": 1300.0, "ZBL": 1340.0}}, "Bi on Nb": {"energy_in_the_laboratory_eV": 3249, "eV_Å²": {"r²SCAN": 2920.0, "ZBL": 3010.0}}}}, {"energy_eV": 3000, "area_Å²": {"r²SCAN": 1.17, "LDA": 1.17, "PBE0": 1.17, "ωB97M-V": 1.17, "MP2": 1.17, "CCSD(T)": 1.17, "ZBL": 1.22, "Kr–C": 1.09, "Molière": 1.3}, "formulas'_errors_in_%_of_r²SCAN's_area": {"ZBL": 3.9, "Kr–C": -6.4, "Molière": 11.0}, "nuclear_stopping": {"Nb on Bi": {"energy_in_the_laboratory_eV": 4334, "eV_Å²": {"r²SCAN": 2160.0, "ZBL": 2240.0}}, "Bi on Nb": {"energy_in_the_laboratory_eV": 9748, "eV_Å²": {"r²SCAN": 4860.0, "ZBL": 5050.0}}}}]}, "electronic_states": {"about": "In r²SCAN. The screening is the energy as a share of the bare nuclei's repulsion. The spin is the excess of electrons with one spin over those with the other, or 2S. Where S² is well over S(S + 1), the determinant mixes several spin states, and its spin needn't be the true ground state's. Other methods' spins are given where their lowest configuration's differs. A dipole is positive if the second atom's end is. The next configuration's energy is over the lowest's, and is given only where one that was run lies within 1 eV. It has to differ in its numbers of σ, π, δ or φ electrons, or of doubly filled orbitals.", "values": [{"distance_Å": 0.4, "screening": 0.0636, "electrons": "42 σ, 50 π, 24 δ, 8 φ", "spin": 2, "S²": 2.01, "highest_filled_level_eV": -3.18, "dipole_D": -3.07, "starts_tried": 22}, {"distance_Å": 0.45, "screening": 0.0501, "electrons": "43 σ, 50 π, 24 δ, 7 φ", "spin": 4, "S²": 6.0, "highest_filled_level_eV": -3.51, "dipole_D": -2.37, "starts_tried": 26}, {"distance_Å": 0.5, "screening": 0.04, "electrons": "44 σ, 51 π, 24 δ, 5 φ", "spin": 2, "S²": 2.83, "highest_filled_level_eV": -3.93, "dipole_D": -4.67, "next_configuration_eV": 0.47, "starts_tried": 21}, {"distance_Å": 0.6, "screening": 0.0266, "electrons": "44 σ, 52 π, 24 δ, 4 φ", "spin": 0, "S²": 0.0, "highest_filled_level_eV": -4.91, "dipole_D": -5.28, "starts_tried": 15}, {"distance_Å": 0.7, "screening": 0.0182, "electrons": "44 σ, 52 π, 24 δ, 4 φ", "spin": 0, "S²": 0.0, "highest_filled_level_eV": -4.75, "dipole_D": -4.81, "starts_tried": 12}, {"distance_Å": 0.8, "screening": 0.0125, "electrons": "44 σ, 52 π, 24 δ, 4 φ", "spin": 0, "S²": 0.0, "highest_filled_level_eV": -4.5, "dipole_D": -4.34, "starts_tried": 11}, {"distance_Å": 0.9, "screening": 0.00865, "electrons": "44 σ, 52 π, 24 δ, 4 φ", "spin": 0, "S²": 0.0, "highest_filled_level_eV": -4.45, "dipole_D": -4.32, "starts_tried": 11}, {"distance_Å": 1.0, "screening": 0.00614, "electrons": "44 σ, 52 π, 24 δ, 4 φ", "spin": 0, "S²": 0.0, "highest_filled_level_eV": -4.36, "dipole_D": -4.51, "starts_tried": 11}, {"distance_Å": 1.1, "screening": 0.00445, "electrons": "44 σ, 52 π, 24 δ, 4 φ", "spin": 0, "S²": 0.0, "highest_filled_level_eV": -4.05, "dipole_D": -4.54, "starts_tried": 15}, {"distance_Å": 1.2, "screening": 0.00327, "electrons": "44 σ, 52 π, 24 δ, 4 φ", "spin": 0, "S²": 0.0, "highest_filled_level_eV": -3.55, "dipole_D": -4.15, "next_configuration_eV": 0.49, "starts_tried": 30}, {"distance_Å": 1.3, "screening": 0.00241, "electrons": "45 σ, 52 π, 23 δ, 4 φ", "spin": 2, "S²": 2.01, "highest_filled_level_eV": -4.12, "dipole_D": -0.62, "spin_in_other_methods": {"LDA": 0, "PBE0": 0, "ωB97M-V": 0, "MP2": 0, "CCSD(T)": 0}, "next_configuration_eV": 0.09, "starts_tried": 41}, {"distance_Å": 1.4, "screening": 0.00176, "electrons": "45 σ, 52 π, 23 δ, 4 φ", "spin": 2, "S²": 2.01, "highest_filled_level_eV": -3.49, "dipole_D": -0.78, "spin_in_other_methods": {"Hartree–Fock": 4, "MP2": 0}, "next_configuration_eV": 0.25, "starts_tried": 44}, {"distance_Å": 1.5, "screening": 0.00127, "electrons": "46 σ, 52 π, 22 δ, 4 φ", "spin": 4, "S²": 6.03, "highest_filled_level_eV": -3.45, "dipole_D": -0.03, "spin_in_other_methods": {"LDA": 2, "ωB97M-V": 2, "MP2": 2, "CCSD(T)": 2}, "next_configuration_eV": 0.15, "starts_tried": 38}, {"distance_Å": 1.6, "screening": 0.000893, "electrons": "46 σ, 52 π, 22 δ, 4 φ", "spin": 4, "S²": 6.04, "highest_filled_level_eV": -3.91, "dipole_D": -0.61, "starts_tried": 32}, {"distance_Å": 1.8, "screening": 0.000402, "electrons": "46 σ, 52 π, 22 δ, 4 φ", "spin": 4, "S²": 6.06, "highest_filled_level_eV": -4.15, "dipole_D": -1.5, "next_configuration_eV": 0.83, "starts_tried": 32}, {"distance_Å": 2.0, "screening": 0.000136, "electrons": "47 σ, 52 π, 21 δ, 4 φ", "spin": 2, "S²": 2.04, "highest_filled_level_eV": -4.42, "dipole_D": -2.78, "spin_in_other_methods": {"Hartree–Fock": 4, "MP2": 0}, "next_configuration_eV": 0.1, "starts_tried": 40}, {"distance_Å": 2.2, "screening": -1.81e-05, "electrons": "47 σ, 52 π, 21 δ, 4 φ", "spin": 2, "S²": 2.13, "highest_filled_level_eV": -4.8, "dipole_D": -3.29, "spin_in_other_methods": {"MP2": 0}, "next_configuration_eV": 0.56, "starts_tried": 30}, {"distance_Å": 2.4, "screening": -8.8e-05, "electrons": "47 σ, 52 π, 21 δ, 4 φ", "spin": 2, "S²": 2.48, "highest_filled_level_eV": -4.88, "dipole_D": -3.55, "spin_in_other_methods": {"MP2": 0}, "next_configuration_eV": 0.61, "starts_tried": 33}]}, "convergence_with_the_basis": [{"distance_Å": 0.5, "r²SCAN_eV": {"double_zeta": 3951.0, "triple_zeta": 3919.4, "quadruple_zeta": 3909.5}, "triple_over_quadruple_in_%": 0.3}, {"distance_Å": 1.0, "r²SCAN_eV": {"double_zeta": 305.3, "triple_zeta": 301.0, "quadruple_zeta": 299.4}, "triple_over_quadruple_in_%": 0.5}, {"distance_Å": 1.6, "r²SCAN_eV": {"double_zeta": 27.72, "triple_zeta": 27.35, "quadruple_zeta": 27.2}, "triple_over_quadruple_in_%": 0.6}, {"distance_Å": 2.0, "r²SCAN_eV": {"double_zeta": 3.368, "triple_zeta": 3.322, "quadruple_zeta": 3.292}, "triple_over_quadruple_in_%": 0.9}], "against_VASP": {"about": "How close VASP's PAW files can come. These are other runs than those above: r²SCAN without spin and with Fermi smearing of 0.3 eV, for the pair and its atoms, so that both codes treat spin and occupations alike. The values are free energies. VASP had its PBE-made files, a cubic box of 11 Å and the stated cutoff. Its error is against PySCF with all electrons, and includes those of its frozen cores, its overlapping spheres, its cutoff and its box, and that of PySCF's basis. The box's reached 3.5% in tests with Cs, at 3 eV. VASP's error is given as a percentage only where the all-electron repulsion is over 3 eV. A null is a run that didn't converge or finish, as VASP's may not where its spheres overlap far.", "values": [{"distance_Å": 1.1, "all_electrons_eV": 195.6, "VASP_eV": {"Nb_pv and Bi at 400 eV": 53.63, "Nb_sv and Bi_d at 400 eV": 149.2, "Nb_sv_GW and Bi_sv_GW at 900 eV": 208.5}, "error_in_%": {"Nb_pv and Bi at 400 eV": -72.6, "Nb_sv and Bi_d at 400 eV": -23.7, "Nb_sv_GW and Bi_sv_GW at 900 eV": 6.6}}, {"distance_Å": 1.2, "all_electrons_eV": 130.7, "VASP_eV": {"Nb_pv and Bi at 400 eV": 40.67, "Nb_sv and Bi_d at 400 eV": 103.3, "Nb_sv_GW and Bi_sv_GW at 900 eV": 137.4}, "error_in_%": {"Nb_pv and Bi at 400 eV": -68.9, "Nb_sv and Bi_d at 400 eV": -21.0, "Nb_sv_GW and Bi_sv_GW at 900 eV": 5.1}}, {"distance_Å": 1.3, "all_electrons_eV": 88.0, "VASP_eV": {"Nb_pv and Bi at 400 eV": 31.71, "Nb_sv and Bi_d at 400 eV": 71.71, "Nb_sv_GW and Bi_sv_GW at 900 eV": 91.47}, "error_in_%": {"Nb_pv and Bi at 400 eV": -64.0, "Nb_sv and Bi_d at 400 eV": -18.5, "Nb_sv_GW and Bi_sv_GW at 900 eV": 3.9}}, {"distance_Å": 1.4, "all_electrons_eV": 59.15, "VASP_eV": {"Nb_pv and Bi at 400 eV": 24.91, "Nb_sv and Bi_d at 400 eV": 49.62, "Nb_sv_GW and Bi_sv_GW at 900 eV": 60.84}, "error_in_%": {"Nb_pv and Bi at 400 eV": -57.9, "Nb_sv and Bi_d at 400 eV": -16.1, "Nb_sv_GW and Bi_sv_GW at 900 eV": 2.9}}, {"distance_Å": 1.5, "all_electrons_eV": 39.39, "VASP_eV": {"Nb_pv and Bi at 400 eV": 19.36, "Nb_sv and Bi_d at 400 eV": 34.07, "Nb_sv_GW and Bi_sv_GW at 900 eV": 40.08}, "error_in_%": {"Nb_pv and Bi at 400 eV": -50.8, "Nb_sv and Bi_d at 400 eV": -13.5, "Nb_sv_GW and Bi_sv_GW at 900 eV": 1.8}}, {"distance_Å": 1.6, "all_electrons_eV": 25.72, "VASP_eV": {"Nb_pv and Bi at 400 eV": 14.65, "Nb_sv and Bi_d at 400 eV": 23.05, "Nb_sv_GW and Bi_sv_GW at 900 eV": 25.97}, "error_in_%": {"Nb_pv and Bi at 400 eV": -43.0, "Nb_sv and Bi_d at 400 eV": -10.4, "Nb_sv_GW and Bi_sv_GW at 900 eV": 1.0}}, {"distance_Å": 1.8, "all_electrons_eV": 9.181, "VASP_eV": {"Nb_pv and Bi at 400 eV": 6.711, "Nb_sv and Bi_d at 400 eV": 8.848, "Nb_sv_GW and Bi_sv_GW at 900 eV": 9.266}, "error_in_%": {"Nb_pv and Bi at 400 eV": -26.9, "Nb_sv and Bi_d at 400 eV": -3.6, "Nb_sv_GW and Bi_sv_GW at 900 eV": 0.9}}, {"distance_Å": 2.0, "all_electrons_eV": 1.036, "VASP_eV": {"Nb_pv and Bi at 400 eV": 0.84, "Nb_sv and Bi_d at 400 eV": 1.062, "Nb_sv_GW and Bi_sv_GW at 900 eV": 1.088}}, {"distance_Å": 2.2, "all_electrons_eV": -2.593, "VASP_eV": {"Nb_pv and Bi at 400 eV": -2.492, "Nb_sv and Bi_d at 400 eV": -2.56, "Nb_sv_GW and Bi_sv_GW at 900 eV": -2.559}}, {"distance_Å": 2.4, "all_electrons_eV": -3.88, "VASP_eV": {"Nb_pv and Bi at 400 eV": -3.81, "Nb_sv and Bi_d at 400 eV": -3.855, "Nb_sv_GW and Bi_sv_GW at 900 eV": -3.856}}]}, "notes_on_the_results": {"doubts": ["At 1.5 Å a coupled-cluster amplitude is over 0.25, so one determinant describes the pair poorly, and MP2 and CCSD(T) are less sure there."]}, "run_times": ["a free atom's levels in PySCF, in r²SCAN and then Hartree–Fock, to choose its frozen core, 2 runs (1 atoms): 11 to 13 s each on 16 vCPUs (AMD EPYC, Intel Xeon).", "all-electron runs of a free atom in PySCF: a search of its configurations in r²SCAN, and then LDA, PBE0, ωB97M-V, Hartree–Fock, MP2 and CCSD(T), 2 runs (1 atoms): 87 to 170 s each on 16 vCPUs (AMD EPYC).", "all-electron runs of the pair at each distance in PySCF: a search of its configurations in r²SCAN, and then LDA, PBE0, ωB97M-V, Hartree–Fock, MP2 and CCSD(T) (2 atoms): 16,505 s on 32 vCPUs (AMD EPYC).", "a search of the pair's configurations, in all-electron Hartree–Fock in PySCF (2 atoms): 5,574 s on 32 vCPUs (AMD EPYC).", "all-electron runs of a free atom in PySCF, from each high-spin filling of its s and d orbitals: r²SCAN, LDA, PBE0, ωB97M-V, Hartree–Fock, MP2 and CCSD(T) (1 atoms): 182 s on 16 vCPUs (AMD EPYC).", "all-electron r²SCAN single points without spin in PySCF, of the pair and its atoms (2 atoms): 459 s on 16 vCPUs (AMD EPYC)."]}